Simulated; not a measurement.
{"formula": "Zr2CoIrSb2", "space_group": "Pm", "property": "effective masses", "method": {"name": "r²SCAN without spin–orbit coupling or phonons, as the bare bands' conductivity masses, averaged over each edge's carriers at 300 K", "program": "The DFT code and BoltzTraP2 26.3.1", "known_error": "We have no test on the edges of a gap that may lie between d levels, whose masses depend strongly on the functional."}, "notes": ["A carrier's mass is the harmonic mean over directions.", "The distance to the next band is the least at one k-point, among the states within 0.1 eV of the edge.", "Spin–orbit coupling on its heavy atoms can change the masses markedly.", "Values are capped at 50 mₑ. A heavier mass is only rough, and the interpolation's noise can make it far too light.", "Coordinates of k are in the reciprocal axes of the conventional cell.", "The remaining notes are on the crystal's structure and ground state.", "r²SCAN puts the magnetic metals Cr, Fe and Co too low in energy beside many of their compounds, so one that has been made can seem unstable, most of all where that element is among its competing phases.", "With spin–orbit coupling a gap in r²SCAN is usually too narrow, so it needn't be nearer the real one than the gap without."], "caution": "The crystal's structure or ground state is in some doubt; see the notes after the results.", "values": {"electron_mass_mₑ": 2.3, "electron_masses_by_direction_mₑ": {"along a": 1.3, "along b": 2.0, "normal to the ab plane": "over 50"}, "electron_density_of_states_mass_mₑ": 2.7, "effective_density_of_conduction_states_at_300_K_per_cm3": 1.1e+20, "conduction_bottom_at": "zone-boundary point k = (0.5, 0.5, −0.5)", "distance_to_the_next_conduction_band_eV": 0.23, "hole_mass_mₑ": 1.0, "hole_masses_by_direction_mₑ": {"along b": 0.68, "along a": 0.76, "normal to the ab plane": 8.3}, "hole_density_of_states_mass_mₑ": 1.8, "effective_density_of_valence_states_at_300_K_per_cm3": 5.8e+19, "valence_top_at": "Γ", "distance_to_the_next_valence_band_eV": 0.0}, "structure": {"cell": {"a": 7.61, "b": 4.386, "c": 14.544, "beta": 99.89}, "sites": [["Zr", "1a", 0, 0, 0], ["Zr", "1a", 0.2426, 0, 0.7509], ["Zr", "1a", 0.4919, 0, 0.5027], ["Zr", "1a", 0.7466, 0, 0.2433], ["Zr", "1b", 0.0054, 0.5, 0.5039], ["Zr", "1b", 0.2457, 0.5, 0.2436], ["Zr", "1b", 0.5006, 0.5, 0.0037], ["Zr", "1b", 0.758, 0.5, 0.7553], ["Co", "1a", 0.1856, 0, 0.5651], ["Co", "1a", 0.6871, 0, 0.0613], ["Co", "1a", 0.939, 0, 0.8159], ["Co", "1b", 0.1857, 0.5, 0.0607], ["Ir", "1a", 0.4341, 0, 0.3103], ["Ir", "1b", 0.4372, 0.5, 0.815], ["Ir", "1b", 0.6871, 0.5, 0.5656], ["Ir", "1b", 0.9358, 0.5, 0.3109], ["Sb", "1a", 0.1236, 0, 0.3795], ["Sb", "1a", 0.371, 0, 0.1189], ["Sb", "1a", 0.6331, 0, 0.8792], ["Sb", "1a", 0.8817, 0, 0.63], ["Sb", "1b", 0.1198, 0.5, 0.8786], ["Sb", "1b", 0.3669, 0.5, 0.6257], ["Sb", "1b", 0.6237, 0.5, 0.3756], ["Sb", "1b", 0.873, 0.5, 0.1188]], "relaxed_in": "r²SCAN", "starting_structure": "a calculated one from the Open Quantum Materials Database"}, "ground_state": {"method": "r²SCAN", "program": "dft", "energy_above_hull_meV_per_atom": 19, "magnetic_order": "none"}, "notes_on_the_results": {"notes": ["Electrons, whose edge lies at the zone-boundary point k = (0.5, 0.5, −0.5): 1.27 mₑ along a, 2.00 along b and 53 normal to the ab plane, with a harmonic mean of 2.29. Their density-of-states mass, with all bands and valleys, is 2.72 mₑ. At the edge's own wavevector, the next band lies 0.26 eV higher. Among the states within 0.1 eV of the edge, that vertical distance falls to about 0.23 eV.", "The remaining notes are on the crystal's structure and ground state.", "The ground state's band edges weren't searched for again with spin–orbit coupling, so its gap with that may be too wide.", "Without spin–orbit coupling, a narrow gap in r²SCAN of a compound of Sb, Te, Hg or Tl can be too wide as well as too narrow."]}, "run_times": {"this_property": ["r²SCAN single point with band energies, 6 runs (24 atoms, 24 k-points): from 29 s (bands at 39 k-points) to 3.8 min (bands at 275 k-points) on 16 vCPUs, summing to 14 min.", "BoltzTraP2, band interpolation and Boltzmann transport (24 atoms, 14 bands, 649 irreducible k-points): 22 s on 4 vCPUs (AMD EPYC).", "Together these used 3.6 vCPU-hours."]}}